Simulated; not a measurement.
{"formula": "YBi2ScO6", "space_group": "R3", "property": "surface energy and band edges", "of": {"face": "(1 1 -2 0)", "terminations": ["O, with O at 0.40 Å, O at 0.83 Å and YBi2Sc at 1.39 Å beneath it as cut", "O, with O at 0.20 Å and O at 0.82 Å beneath it as cut"]}, "method": {"name": "r²SCAN on a slab, with HSE06 for the band edges that are marked so", "program": "dft", "known_error": "In our tests on ten faces, ionisation energies were on average 0.4 eV off in HSE06 and 0.8 in r²SCAN, and up to 1.1 and 1.7 too low (MgO), and seven faces' affinities 0.3 and 0.4 eV off on average, and up to 0.9 and 1.2; the surface energy is untested."}, "notes": ["The band edges are the crystal's own, and leave out the face's states in the gap, which either side may hold.", "The slab's two sides differ, so its energy and stress are their means, and any pair of numbers is in the order of the terminations.", "The slab is bare and stoichiometric. A learned potential (PET-OMat) chose its cut and starting positions, from which r²SCAN relaxed it, with its middle held. A reconstruction may have been missed.", "The remaining notes are on the crystal's structure and ground state.", "With spin–orbit coupling a gap in r²SCAN is usually too narrow, so it needn't be nearer the real one than the gap without."], "caution": "Some of these results are doubtful; see the notes after them.", "values": {"mean_surface_energy_J_per_m2": 1.09, "ionisation_energy_eV": [6.26, 6.45], "electron_affinity_eV": [2.72, 2.91], "ionisation_energy_hse06_eV": [6.78, 6.98], "electron_affinity_hse06_eV": [2.53, 2.73], "filled_surface_states_above_valence_top_eV": 0.56, "empty_surface_states_below_conduction_bottom_eV": 0.22, "mean_tensile_surface_stress_averaged_over_directions_N_per_m": 0.9, "outer_atoms_move_out_from_slab_middle_A": [{"O": -0.54}, {"O": -0.63}]}, "structure": {"cell": {"a": 5.905, "c": 14.752}, "sites": [["Y", "3a", 0, 0, 0], ["Bi", "3a", 0, 0, 0.2152], ["Bi", "3a", 0, 0, 0.7145], ["Sc", "3a", 0, 0, 0.5038], ["O", "9b", 0.0225, 0.4264, 0.7781], ["O", "9b", 0.0486, 0.7603, 0.6078]], "relaxed_in": "r²SCAN", "starting_structure": "a calculated one from the Alexandria database", "slab": {"atoms": 60, "thickness_A": 17.7, "surface_cell": {"a": 5.98, "b": 8.41, "gamma": 88.9}}}, "ground_state": {"method": "r²SCAN", "program": "dft", "energy_above_hull_meV_per_atom": 65, "magnetic_order": "none"}, "notes_on_the_results": {"notes": ["The surface stress isn't converged with thickness: a thinner slab gives 0.6 N/m.", "The cut breaks 8.0 Bi–O (2.23 to 2.63 Å), 4.0 Sc–O (2.08 to 2.20 Å) and 4.0 Y–O (2.19 to 2.34 Å) bonds per nm², for the two new faces together.", "The values leave out spin–orbit coupling, which takes the crystal's gap from 3.55 to 3.08 eV, and can move both band edges.", "Another cut of this face, which the learned potential puts about as low or lower, wasn't calculated to the end or failed a check.", "The remaining notes are on the crystal's structure and ground state.", "Without spin–orbit coupling, a wide gap in r²SCAN of an oxide of Bi is typically within about 10% of the measured edge of absorption."]}, "run_times": {"this_property": ["The learned potential PET-OMat, first guess at the structure, which DFT may not use (10 atoms): 11 s on 4 vCPUs (Intel Xeon).", "The learned potential PET-OMat, screening and relaxations of candidate slabs, 6 runs (at most 128 atoms): from 82 s (1 face) to 8.0 min (14 faces) on 16 vCPUs, summing to 21 min.", "r²SCAN single point, 26 runs: from 9 s (20 atoms, 54 k-points) to 6.4 min (120 atoms, 35 k-points, cell with vacuum) on 16 vCPUs (AMD EPYC), summing to 37 min.", "r²SCAN single point, 6 runs (10 atoms): from 8 s (80 k-points) to 15 s (108 k-points) on 4 vCPUs (AMD EPYC), summing to 61 s.", "r²SCAN relaxation in a fixed cell, 2 runs (6 k-points, cell with vacuum): 30 s (40 atoms, 9 steps) and 39 s (60 atoms, 7 steps) on 16 vCPUs (AMD EPYC).", "r²SCAN single point with band energies (60 atoms, 12 k-points, bands at 29 k-points, cell with vacuum): 85 s on 16 vCPUs (AMD EPYC).", "r²SCAN single point with band energies, 2 runs (10 atoms, bands at 1 k-point): 4 s (50 k-points) and 4 s (4×4×4 k-mesh) on 4 vCPUs (AMD EPYC).", "HSE06 single point with band energies (10 atoms, 50 k-points, bands at 2 k-points): 20 s on 16 vCPUs (AMD EPYC).", "HSE06 single point (40 atoms, 6 k-points, cell with vacuum): 2.5 min on 16 vCPUs (AMD EPYC).", "Together these used 17 vCPU-hours.", "These runs were for 8 cuts of its faces together."]}}